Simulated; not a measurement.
{"formula": "Tl3Ce3VSe8", "space_group": "R-3m", "property": "Bader charges", "method": {"name": "r²SCAN+rVV10, with Bader's analysis of the density", "program": "our DFT code", "known_error": "In our tests on over 100 crystals, our DFT code's and VASP's mean charges of an element differed by 0.01 e in the median, and by about 0.3 e at most, in perchlorates, where our DFT code's match a calculation with all the electrons."}, "notes": ["A Bader charge is not an oxidation state: in a salt it's usually smaller, and in an alloy it also counts how the atoms share the space.", "Our own script averages the atoms' charges, and gives any maximum of the density on a bond between two like atoms of a non-metal or metalloid to those atoms.", "Electrons between the atoms, as in an electride, count as an atom's unless the density has a maximum there.", "The values leave out spin–orbit coupling.", "The remaining notes are on the crystal's structure and ground state.", "r²SCAN leaves the 4f electron of trivalent Ce at the Fermi level, which can make an insulator a metal. A partly filled 4f shell has several states in r²SCAN, and a calculation can end in one that is up to 0.1 eV per atom above the lowest.", "Without a U, r²SCAN+rVV10 can turn an insulating sulfide or selenide with moments into a metal, as r²SCAN did GaV₄S₈ in our tests, though most such metals had no gap in HSE06 either.", "r²SCAN+rVV10 can give a metal moments that are too large, or that the real one lacks, and can choose the wrong order."], "caution": "The crystal's structure or ground state is in some doubt; see the notes after the results.", "structure": {"cell": {"a": 8.304, "c": 23.071}, "sites": [["Tl", "9d", 0.5, 0, 0.5], ["Ce", "9e", 0.5, 0, 0], ["V", "3a", 0, 0, 0], ["Se", "6c", 0, 0, 0.2618], ["Se", "18h", 0.1528, 0.8472, 0.0652]], "relaxed_in": "r²SCAN+rVV10", "starting_structure": "a calculated one from the Alexandria database"}, "values": {"mean_charges_e": {"Tl": 0.58, "Ce": 1.81, "V": 1.46, "Se": -1.08}, "mean_basin_volumes_Å3": {"Tl": 31.8, "Ce": 20.6, "V": 11.6, "Se": 34.6}}, "ground_state": {"method": "r²SCAN+rVV10", "program": "our DFT code", "energy_above_hull_meV_per_atom": 74, "magnetic_order": "ferromagnetic", "kind_of_order_is_decided_in_this_method": false}, "notes_on_the_results": {"notes": ["The basins leave out 3% of the cell, where the density is under 0.001 electrons per bohr³.", "The remaining notes are on the crystal's structure and ground state.", "The magnetic order is undecided, since the states that were compared may fill their orbitals differently.", "The V ions lie on a symmetry axis and, by a rough count from the net moment, may have their d level partly filled. Uniform strains that split it led to no clearly lower state, but no run started from a Jahn–Teller distortion that alternates from ion to ion. So r²SCAN+rVV10 could have missed a gap that needs such a distortion, or an order of the orbitals or charges."]}, "run_times": {"this_property": ["Our DFT code, r²SCAN+rVV10 single point with Bader charges (15 atoms, 6×6×6 k-mesh, spin-polarised): 6.6 min on 16 vCPUs (Intel Xeon)."]}}